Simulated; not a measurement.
{"formula": "C7H4BrNO3", "space_group": "P2_1/c", "property": "spin–orbit splittings at the band edges", "method": {"name": "r²SCAN with spin–orbit coupling", "program": "dft", "known_error": "In our tests on 11 semiconductors with no atom heavier than tellurium, r²SCAN's split-off energies were typically 5% under the measured ones (in Carrier and Wei, arXiv:cond-mat/0403409), while its gaps are usually too narrow, and its spin splittings have had only one test against measurement (Sakano et al., arXiv:1205.3005)."}, "notes": ["The bands, and so the gap, were made self-consistent with spin–orbit coupling, with no atom moved.", "The crystal has an inversion, which with time reversal keeps every level twofold, so no band's spins are split.", "Coordinates of k are in the reciprocal axes of the conventional cell.", "The remaining notes are on the crystal's structure and ground state.", "In a crystal of molecules, the gap in r²SCAN+rVV10 was typically 35 to 45% narrower than by G₀W₀ in our tests."], "structure": {"cell": {"a": 7.877, "b": 6.18, "c": 14.827, "beta": 91.62}, "sites": [["C", "4e", 0.1179, 0.2549, 0.4231], ["C", "4e", 0.1369, 0.2256, 0.3314], ["C", "4e", 0.1519, 0.1437, 0.5827], ["C", "4e", 0.1848, 0.1069, 0.4861], ["C", "4e", 0.2271, 0.0483, 0.3013], ["C", "4e", 0.2776, 0.571, 0.9562], ["C", "4e", 0.2994, 0.5946, 0.8636], ["H", "4e", 0.0482, 0.1071, 0.9476], ["H", "4e", 0.0817, 0.1611, 0.7832], ["H", "4e", 0.2101, 0.0276, 0.6305], ["H", "4e", 0.2448, 0.0209, 0.2301], ["O", "4e", 0.0655, 0.2073, 0.1089], ["O", "4e", 0.3469, 0.6425, 0.2572], ["O", "4e", 0.4665, 0.1817, 0.134], ["N", "4e", 0.3998, 0.7295, 0.3266], ["Br", "4e", 0.3523, 0.7145, 0.5388]], "relaxed_in": "r²SCAN+rVV10", "starting_structure": "a measured one from the Crystallography Open Database"}, "values": {"r²SCAN_gap_without_the_coupling_eV": 2.56, "r²SCAN_gap_with_the_coupling_eV": 2.54, "valence_top_at": "near k = (0.5, 0.21, 0)", "conduction_bottom_at": "zone-boundary point k = (0.5, 0.5, 0)", "valence_spin_splitting_meV": 0, "valence_spin_splitting_coefficient_α_eV_Å": 0, "conduction_spin_splitting_meV": 0, "conduction_spin_splitting_coefficient_α_eV_Å": 0}, "ground_state": {"method": "r²SCAN+rVV10", "program": "dft", "energy_above_hull_meV_per_atom": 519, "magnetic_order": "none"}, "notes_on_the_results": {"notes": ["Without the coupling, neither edge is a threefold level that lies clear of the other bands, so no split-off energy is given.", "The remaining notes are on the crystal's structure and ground state.", "Its volume ends 7% smaller than in the measured structure from which it began. The calculation leaves out thermal and zero-point expansion."]}, "run_times": {"this_property": ["r²SCAN single point, 2 runs (64 atoms): 9 s (18 k-points) and 28 s (60 k-points) on 16 vCPUs.", "r²SCAN single point with band energies, 2 runs (64 atoms, 18 k-points): 21 s (bands at 45 k-points) and 23 s (bands at 44 k-points) on 16 vCPUs (Intel Xeon).", "r²SCAN+SOC single point with band energies (64 atoms, 18 k-points, with a search for the band edges over many further k-points): 49 s on 16 vCPUs (Intel Xeon).", "Together these used 35 vCPU-minutes."]}}